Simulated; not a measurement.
{"formula": "Y6IrSe5", "space_group": "C2/m", "property": "Bader charges", "method": {"name": "r²SCAN, with Bader's analysis of the density", "program": "our DFT code", "known_error": "In our tests on over 100 crystals, our DFT code's and VASP's mean charges of an element differed by 0.01 e in the median, and by about 0.3 e at most, in perchlorates, where our DFT code's match a calculation with all the electrons."}, "notes": ["A Bader charge is not an oxidation state: in a salt it's usually smaller, and in an alloy it also counts how the atoms share the space.", "Our own script averages the atoms' charges, and gives any maximum of the density on a bond between two like atoms of a non-metal or metalloid to those atoms.", "Electrons between the atoms, as in an electride, count as an atom's unless the density has a maximum there.", "The values leave out spin–orbit coupling."], "structure": {"cell": {"a": 7.15, "b": 12.378, "c": 7.123, "beta": 109.76}, "sites": [["Y", "4i", 0.2321, 0, 0.7621], ["Y", "8j", 0.2316, 0.1555, 0.233], ["Ir", "2a", 0, 0, 0], ["Se", "2d", 0, 0.5, 0.5], ["Se", "4g", 0, 0.3346, 0], ["Se", "4h", 0, 0.1763, 0.5]], "relaxed_in": "r²SCAN", "starting_structure": "a calculated one from the Alexandria database"}, "values": {"mean_charges_e": {"Y": 1.75, "Ir": -2.95, "Se": -1.51}, "mean_basin_volumes_Å3": {"Y": 16.0, "Ir": 37.1, "Se": 32.8}}, "ground_state": {"method": "r²SCAN", "program": "our DFT code", "energy_above_hull_meV_per_atom": 0, "magnetic_order": "none"}, "run_times": {"this_property": ["Our DFT code, r²SCAN single point with Bader charges (12 atoms, 288 k-points): 18 s on 16 vCPUs (AMD EPYC)."]}}